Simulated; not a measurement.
{"formula": "GaZrSbO6", "space_group": "P4_2nm", "property": "band gap under pressure", "method": {"name": "r²SCAN, from cells of slightly less and more volume with the shape and atoms relaxed, at 0 K", "program": "dft", "known_error": "In our tests of r²SCAN on nine mostly stiff crystals without moments, the gap's dE/d ln V was on average 1.0 eV from the measured one and its dE/dP 7 meV per GPa, though a soft crystal's error per GPa can be many times that."}, "notes": ["The slopes leave out spin–orbit coupling, which can change them.", "The remaining notes are on the crystal's structure and ground state.", "The gap in r²SCAN is typically 20 to 30% too narrow, by our tests."], "caution": "Some of these results are doubtful; see the notes after them.", "structure": {"cell": {"a": 4.706, "c": 9.338}, "sites": [["Ga", "2a", 0, 0, 0], ["Zr", "2a", 0, 0, 0.3316], ["Sb", "2a", 0, 0, 0.6668], ["O", "4c", 0.1866, 0.1866, 0.8327], ["O", "4c", 0.1992, 0.1992, 0.5075], ["O", "4c", 0.2007, 0.2007, 0.161]], "relaxed_in": "r²SCAN", "starting_structure": "a calculated one from the Alexandria database"}, "values": {"gap_slope_with_pressure_meV_per_GPa": null, "gap_slope_with_log_volume_eV": null, "least_direct_gap_slope_with_log_volume_eV": null, "hydrostatic_bulk_modulus_GPa": 208}, "ground_state": {"method": "r²SCAN", "program": "dft", "energy_above_hull_meV_per_atom": 49, "band_gap_eV": 3.32, "band_gap_with_spin_orbit_eV": 3.32, "magnetic_order": "none"}, "notes_on_the_results": {"notes": ["With 2% less and more volume (steps of 0.02 in ln V), and the shape and atoms relaxed, the pressure changes by +4.36 and −3.94 GPa, which is a bulk modulus of 208 GPa. Each 1% of volume changes a by 0.40% and c by 0.20%.", "The r²SCAN gap changes by +139 meV when squeezed and by −191 meV when stretched. Those make no single slope. The squeezed side alone gives a dE/d ln V of −6.94 eV and the stretched side −9.56, and neither counts as a result.", "The least direct gap changes by +139 meV when squeezed and by −191 meV when stretched. Those make no single slope. The squeezed side alone gives a dE/d ln V of −6.94 eV and the stretched side −9.56, and neither counts as a result."]}, "run_times": {"this_property": ["r²SCAN relaxation in a fixed cell, 5 runs (18 atoms, 192 k-points): from 13 s (1 step) to 19 s (5 steps) on 16 vCPUs (AMD EPYC), summing to 78 s.", "r²SCAN single point with band energies, 3 runs (18 atoms, 75 k-points, bands at 30 k-points): 12 to 17 s each on 4 vCPUs (AMD EPYC), summing to 42 s.", "Together these used 24 vCPU-minutes."]}}